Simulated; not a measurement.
{"property": "adsorption energy", "adsorbate": "RuCp2", "adsorbate_name": "bis(cyclopentadienyl)ruthenium", "adsorbate_formula": "C10H10Ru", "surface": "bare β-Ga₂O₃(010)", "series": ["Adsorption of compounds of Ru on bare β-Ga₂O₃(010), changing the ligands", "Adsorption of the compounds MCp2 on bare β-Ga₂O₃(010), changing the central atom M", "Adsorption of RuCp2 on bare oxides, changing the oxide", "Adsorption of RuCp2 on β-Ga₂O₃(010), changing how the surface is ended"], "definition": "The energy of the slab with one adsorbate, less those of the relaxed clean slab and the free adsorbate, so that a negative one means binding. It has no zero-point, thermal or spin–orbit term.", "method": "Plane-wave PAW DFT, with a dipole correction and Gaussian smearing of 0.01 eV, extrapolated to none. r²SCAN+rVV10 relaxed the slabs at a cutoff of 570 eV with the Γ point. rev-vdW-DF2, RPBE-D3, HSE06-D3 and ωB97M-V are self-consistent single points on those structures, at 510 eV (570 for ωB97M-V). D3 is the dftd3 library's, with zero damping for RPBE and Becke–Johnson damping for HSE06. The free adsorbate is in a box, at Γ, relaxed from a conformer that the learned potential OrbMol chose. The DFT code's cutoffs are the middle of a smooth edge, and its single points have its search for lower electronic states. The slab's runs have no spin, and that with the adsorbate was tested for a magnetic state.", "slab": "The slab was cut from the bulk crystal, with 6 planes, of which the lowest 2 are held. Its back is bare and relaxed. Its cell has 48 Ga and 72 O, and one adsorbate on one side, which is 0.73 per nm².", "search": "The learned potential PET-MAD with D3 and another learned potential proposed poses from 240 starts and 48 further moves. DFT took a few steps in 14 trials, and went on to relax 5. The search was for the whole molecule, and didn't look for its reactions, whose products may lie much lower. A further search with PET-MAD, from 80 more starts, let the molecule's ligands slip on its metal, and DFT's trials include its best whole poses. Starts were put in contact, so a barrier may lie between the gas and a structure here.", "known_errors": "Against 25 measured energies of small molecules on bare MgO, TiO₂ and ZnO, r²SCAN+rVV10 passed our check. It missed them by 0.12 eV on average (20% of their mean), always binding too strongly, and changes between like cases by 0.08 eV (23%). The other methods' errors in the energies were 9% in rev-vdW-DF2, 17% in RPBE-D3, 24% in HSE06-D3 and 19% in ωB97M-V. None of those adsorbates had Ru, so this case counts as unchecked. In 76 adsorptions of molecules on silicon and, less often, its oxide and nitride, mostly weak ones, the mean differences from our values corrected to CCSD(T) were 8% (0.05 eV) for r²SCAN+rVV10, 10% for rev-vdW-DF2, 12% for ωB97M-V, 15% for RPBE-D3 and 17% for HSE06-D3. In 70 random cases, two searches that were at least as thorough as this one differed by over 0.05 eV in five (by up to 1.2 eV, or about 50%), and in a sixth only one of them found a minimum with the molecule whole. So a lower structure is missed in a few per cent or more. In 25 cases, 1.3 to 2 times the area moved the energy by 0.02 eV on average (1%), and 0.19 at most. In 27 cases on nine crystalline faces, a slab half as thick again moved it by 0.01 eV on average (1%) and 0.08 at most, but on rutile TiO₂(110) the thickness moved it by up to 0.3 eV (12%).", "notes": ["The energies here count from a higher, metastable form."], "adsorption_energy_eV": {"r²SCAN+rVV10": -1.26, "rev-vdW-DF2": -0.98, "RPBE-D3": -0.95, "HSE06-D3": -1.23, "ωB97M-V": -1.22}, "agreement": "The 5 functionals agree on the sign. They span 0.31 eV, or 25% of r²SCAN+rVV10's value.", "log10_of_the_desorption_rate_per_s": {"about": "Only an estimate, which takes the binding energy for the barrier. Its prefactor of 1e16 per second is assumed, and could be off by two or three powers of ten. Each 0.1 eV of error in the energy is about another, and r²SCAN+rVV10 mostly binds too strongly, so the true rate is probably higher, and may lie outside the range. A reaction may come first.", "150 °C": {"r²SCAN+rVV10": 1, "range_over_the_functionals": [1, 5]}, "300 °C": {"r²SCAN+rVV10": 5, "range_over_the_functionals": [5, 8]}}, "in_r²SCAN+rVV10": {"geometry": {"about": "A bond here is a distance within 0.4 Å of the sum of two covalent radii, or 0.3 Å with H.", "binding": "Its Ru is bonded to 1 Ga of the surface; 1 of its C is bonded to 1 Ga of the surface.", "bonds_to_the_surface": {"adsorbate Ru (which had bonds to 10 C) to surface Ga (which had bonds to 3 O)": {"ang": [2.91], "bond_index_ICOBI": [0.23]}, "adsorbate C (which had bonds to 2 C, 1 H and 1 Ru) to surface Ga (which had bonds to 3 O)": {"ang": [2.36], "bond_index_ICOBI": [0.29]}}, "height_of_its_lowest_C_over_the_outermost_O_ang": 1.78, "its_most_changed_bonds_free_and_adsorbed_ang": {"Ru–C": [[2.178, 2.237], [2.178, 2.226], [2.178, 2.216], [2.178, 2.21]], "C–C": [[1.429, 1.448], [1.429, 1.416], [1.429, 1.417], [1.429, 1.419]]}, "largest_move_in_the_slab_but_for_H_ang": {"Ga": 0.45}, "shortest_distance_to_its_periodic_images_ang": 6.39}, "parts_of_the_energy_eV": {"straining_the_slab": 0.72, "straining_the_adsorbate": 0.42, "between_its_periodic_images_without_the_slab": 0.0, "joining_the_two_in_those_shapes": -2.4}, "rVV10's_term_within_the_whole_eV": -0.6, "bader_charges_e": {"net_on_the_adsorbate's_atoms": 0.28, "at_its_closest_bonds_before_and_after": {"adsorbate Ru (which had bonds to 10 C)": [0.67, 0.66], "adsorbate C (which had bonds to 2 C, 1 H and 1 Ru)": [-0.11, -0.3], "surface Ga (which had bonds to 3 O)": [1.85, 1.78]}}, "dipole_of_the_free_adsorbate_debye": 0.0, "shift_of_the_vacuum_level_on_adsorption_eV": -1.39, "other_relaxed_structures": [{"binding": "1 of its C is bonded to 1 Ga of the surface.", "closest_bonds": ["adsorbate C (which had bonds to 2 C, 1 H and 1 Ru) to surface Ga (which had bonds to 3 O), 2.19 Å"], "energy_from_the_same_zero_eV": -1.16}, {"binding": "Its C is near enough to the surface's Ga for a long or partial bond.", "closest_bonds": ["adsorbate C (which had bonds to 2 C, 1 H and 1 Ru) to surface Ga (which had bonds to 4 O), 2.52 Å"], "energy_from_the_same_zero_eV": -0.91}], "structure": {"about": "In Å, from the slab's nearest atom, with z along the outward normal.", "cell_ang": [[11.595, 0.0, 0.0], [-2.913, 11.854, 0.0], [0.0, 0.0, 29.0]], "adsorbate": ["Ru -1.20 -4.00 2.95", "C -2.65 -5.01 4.20", "C -1.37 -5.65 4.34", "C -1.01 -6.21 3.09", "C -2.05 -5.92 2.17", "C -3.06 -5.16 2.84", "H -3.19 -4.50 4.97", "H -0.79 -5.69 5.25", "H -0.11 -6.78 2.87", "H -2.13 -6.27 1.15", "H -3.96 -4.79 2.38", "C -0.69 -2.23 4.08", "C -1.39 -1.83 2.92", "C -0.61 -2.22 1.78", "C 0.58 -2.88 2.26", "C 0.52 -2.87 3.68", "H -1.01 -2.08 5.10", "H -2.31 -1.27 2.87", "H -0.74 -1.68 0.84", "H 1.35 -3.34 1.65", "H 1.26 -3.31 4.34"], "nearest_atoms_of_the_slab": ["O 0.00 0.00 0.00", "Ga -1.45 -3.62 0.07", "O 2.70 -4.26 0.02", "O -2.65 -0.40 0.05", "O -1.32 -2.41 -1.43", "O -3.07 -4.32 -0.03", "O -2.88 -8.33 0.00", "O 0.08 -4.63 -0.15", "Ga -0.01 -6.45 -0.44", "Ga -1.54 -0.48 -1.46", "Ga 1.54 -0.84 -0.38", "O -5.73 -4.67 0.06", "Ga -2.87 -7.31 -1.50", "O -1.34 -6.34 -1.77", "O 0.04 -8.18 0.01", "Ga 1.55 -4.20 -1.46", "O 1.37 -2.23 -1.55", "O -4.39 -6.21 -1.67", "Ga 4.33 -3.84 -0.37", "Ga -5.79 -6.48 -0.39", "Ga -4.26 -0.88 -0.37", "Ga 0.06 1.82 -0.40", "O 3.17 -0.39 0.03"]}}, "orbital_levels_from_the_vacuum_eV": {"about": "A thin slab's edges differ from a thick crystal's, and may be those of either face. An empty level within 1.2 eV of the vacuum is left out.", "r²SCAN+rVV10": {"clean_slab_over_the_whole_zone": {"highest_filled": -6.41, "lowest_empty": -4.49}, "free_adsorbate": {"highest_filled": -4.82}, "with_the_adsorbate_on_the_mesh": {"highest_filled": -5.02, "lowest_empty": -3.06, "shares_of_those_on_the_adsorbate": [0.0, 0.02]}}, "HSE06": {"clean_slab_over_the_whole_zone": {"highest_filled": -7.19, "lowest_empty": -4.08}, "free_adsorbate": {"highest_filled": -5.63}, "with_the_adsorbate_on_the_mesh": {"highest_filled": -5.84, "lowest_empty": -2.69, "shares_of_those_on_the_adsorbate": [0.0, 0.02]}}}, "runs_below": "They are those on the slab with its adsorbate, and any that ran out of memory. The references' had like inputs, and are left out with their warnings. The first steps were stopped after six on purpose, which the DFT code can call a failure.", "run_times": ["relaxations with a learned potential, and not DFT (141 atoms): 35 s on one shared H100.", "search for poses with the learned potential PET-MAD-S 1.6.0 and D3, 2 runs (141 atoms): 1,575 to 2,733 s each on 16 vCPUs (AMD EPYC).", "r²SCAN+rVV10 first steps from several poses in the DFT code, 4 runs (141 atoms): 313 to 594 s each on 8 vCPUs (AMD EPYC).", "r²SCAN+rVV10 relaxation, 5 runs (141 atoms): 47 to 335 s each on 8 vCPUs (AMD EPYC).", "r²SCAN+rVV10 single point, 4 runs (141 atoms): 238 to 363 s each on 8 vCPUs (AMD EPYC).", "rev-vdW-DF2 and RPBE single points (141 atoms): 60 s on 8 vCPUs (AMD EPYC).", "HSE06 single point (141 atoms): 20 s on one H200.", "ωB97M-V single point (141 atoms): 26 s on one H200."]}